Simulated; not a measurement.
{"formula": "HfNiAs2", "space_group": "P4/nmm", "property": "band gap", "method": {"name": "HSE06, without phonons or spin–orbit coupling", "program": "dft", "known_error": "In our tests HSE06 closed several narrow gaps, of up to 0.3 eV, and an optical one of 0.75 eV. A zero can also be false where the real crystal has a lower symmetry."}, "structure": {"origin_choice": 2, "cell": {"a": 3.796, "c": 8.854}, "sites": [["Hf", "2c", 0.25, 0.25, 0.2607], ["Ni", "2a", 0.75, 0.25, 0], ["As", "2b", 0.75, 0.25, 0.5], ["As", "2c", 0.25, 0.25, 0.8389]], "relaxed_in": "r²SCAN", "starting_structure": "a calculated one from the Alexandria database"}, "values": {"band_gap_eV": 0.0}, "ground_state": {"method": "r²SCAN", "program": "dft", "energy_above_hull_meV_per_atom": 54, "band_gap_eV": 0.0, "band_gap_with_spin_orbit_eV": 0.0, "magnetic_order": "none"}, "run_times": {"this_property": ["HSE06 single point with band energies (8 atoms, 147 k-points, bands at 5 k-points): 19 s on 16 vCPUs (AMD EPYC)."]}}